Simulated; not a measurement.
{"formula": "MnGaCr2Te6", "space_group": "R3", "property": "relaxed structure and formation energy", "method": {"name": "r²SCAN+rVV10", "program": "dft"}, "notes": ["A learned potential took the relaxation's first steps, and DFT finished it. No distortion of lower symmetry was looked for, except any that an order of spins or orbitals brings, so the crystal may be unstable against one.", "The values with spin–orbit coupling rest on a further run, with no atom moved and the spins started along c. All the others leave it out.", "The hull is built from a list of measured and predicted phases of these elements, in the same method. Most of those were relaxed by a learned potential and then loosely by DFT, which in a few left the potential's cell as it was.", "In our tests the cohesive energies of 22 transition metals missed by 0.4 eV per atom on average, and a compound carries its elements' errors in proportion.", "The states at the Fermi level are averaged over about 0.1 eV.", "A label such as Cr1 counts that element's sites, in the structure's order.", "Our list of phases has no other structure of this formula, so none was compared.", "r²SCAN+rVV10 can give a metal moments that are too large, or that the real one lacks, and can choose the wrong order."], "caution": "Some of these results are doubtful; see the notes after them.", "values": {"formation_energy_eV_per_atom": -0.353, "energy_above_hull_meV_per_atom": 92, "cohesive_energy_eV_per_atom": 3.25, "band_gap_eV": 0.0, "states_at_fermi_level_per_eV_per_atom": 0.22, "unenhanced_sommerfeld_coefficient_mJ_per_K2_per_mol_of_atoms": 0.52, "density_g_per_cm3": 6.34, "volume_Å3_per_atom": 26.03, "magnetic_order": "ferromagnetic", "kind_of_order_is_decided_in_this_method": true, "net_moment_μB_per_formula_unit": 10.0, "formation_energy_with_spin_orbit_eV_per_atom": -0.35, "band_gap_with_spin_orbit_eV": 0.0, "states_at_fermi_level_with_spin_orbit_per_eV_per_atom": 0.24, "dimensions_of_bonding": 3, "is_polar": true, "nearest_neighbours_Å": {"Cr–Te": 2.72, "Ga–Te": 2.73, "Mn–Te": 2.74}, "neighbours": {"Mn": "6 Te (3 at 2.74 and 3 at 2.79 Å) [MnTe₆ octahedron, angles 83 to 99°]", "Ga": "6 Te (3 at 2.73 and 3 at 2.91 Å) [GaTe₆ octahedron, angles 80 to 103°]", "Cr1": "6 Te (3 at 2.72 and 3 at 2.80 Å) [CrTe₆ octahedron, angles 83 to 99°]", "Cr2": "6 Te (3 at 2.73 and 3 at 2.77 Å) [CrTe₆ octahedron, angles 85 to 97°]", "Te1": "2 Cr at 2.72 and 2.77 Å, 1 Mn at 2.74 Å and 1 Ga at 2.91 Å", "Te2": "2 Cr at 2.73 and 2.80 Å, 1 Ga at 2.73 Å and 1 Mn at 2.79 Å"}, "shortest_distances_of_other_pairs_Å": {"Mn–Cr": 3.6, "Ga–Cr": 3.67}, "lowest_mixture_of_other_formulas": [{"formula": "MnCr2Te4", "space_group": "Fd-3m", "share_of_atoms": 0.42, "formation_energy_eV_per_atom": -0.494, "structure_is_by_analogy": true}, {"formula": "GaCrTe3", "space_group": "Pnma", "share_of_atoms": 0.3, "formation_energy_eV_per_atom": -0.42, "structure_is_by_analogy": true}, {"formula": "Mn2CrTe6", "space_group": "P-31m", "share_of_atoms": 0.18, "formation_energy_eV_per_atom": -0.409, "structure_is_from": "Alexandria"}, {"formula": "Ga2Te3", "space_group": "Cc", "share_of_atoms": 0.1, "formation_energy_eV_per_atom": -0.382, "structure_is_from": "the Materials Project"}], "energy_above_that_mixture_meV_per_atom": 92}, "structure": {"cell": {"a": 6.957, "c": 18.632}, "sites": [["Mn", "3a", 0, 0, 0], ["Ga", "3a", 0, 0, 0.4922], ["Cr", "3a", 0, 0, 0.1933], ["Cr", "3a", 0, 0, 0.6892], ["Te", "9b", -0.0015, 0.6884, 0.5964], ["Te", "9b", 0.0314, 0.3542, 0.7627]], "relaxed_in": "r²SCAN+rVV10", "before_relaxation": {"source": "a calculated one from the Alexandria database", "space_group": "R3", "cell": {"a": 6.99, "c": 18.49}, "sites": [["Mn", "3a", 0, 0, 0], ["Ga", "3a", 0, 0, 0.4881], ["Cr", "3a", 0, 0, 0.1929], ["Cr", "3a", 0, 0, 0.6863], ["Te", "9b", 0.0026, 0.6856, 0.5959], ["Te", "9b", 0.0414, 0.3544, 0.7608]]}}, "notes_on_the_results": {"notes": ["Through its 6 Te, Mn shares a face with 1 Cr, edges with 3 Cr, and corners with 6 Ga and 3 Cr. Through its 6 Te, Ga shares a face with 1 Cr, edges with 3 Cr, and corners with 6 Mn and 3 Cr. Through its 6 Te, Cr1 shares a face with 1 Mn, edges with 3 Ga, and corners with 3 Mn and 6 Cr (Cr–Te–Cr 133 to 136°). Through its 6 Te, Cr2 shares a face with 1 Ga, edges with 3 Mn, and corners with 3 Ga and 6 Cr (Cr–Te–Cr 133 to 136°).", "The formation energy is relative to antiferromagnetic δ-Mn (lower in r²SCAN+rVV10 than its usual form), α-Ga, antiferromagnetic bcc Cr and trigonal Te.", "The Mn ions lie on a symmetry axis and, by a rough count from the net moment, may have their d level partly filled, and no run started from a Jahn–Teller distortion that alternates from ion to ion. So r²SCAN+rVV10 could have missed a gap that needs such a distortion, or an order of the orbitals or charges.", "It has no gap, as the valence and conduction bands overlap, by at least 0.43 eV.", "With spin–orbit coupling it has no gap, as the valence and conduction bands, of both spins together, overlap by at least 0.54 eV. Without it there is none, as they overlap by at least 0.43 eV. The two overlaps come from different k-points, so a change in them needn't all be the coupling's."], "on_the_method": {"known_error": "On compounds with a large volume per atom in our tests, it missed measured formation enthalpies by 0.06 eV per atom and volumes by 1.7% on average. Its competing phases and elements may have used any of our builds. Put on one zero, their energies agreed within 0.13 meV per atom in nine of ten, but about one magnetic run in fifty ended in another state."}}, "run_times": {"relaxation_and_ground_state": ["The learned potential PET-OMat, first guess at the structure, which DFT may not use (10 atoms): 10 s on 4 vCPUs (AMD EPYC).", "r²SCAN+rVV10 single point (10 atoms, 50 k-points, spin-polarised): 31 s on 4 vCPUs (Intel Xeon).", "r²SCAN+rVV10 single point, 19 runs (spin-polarised): from 8 s (10 atoms, 6×6×6 k-mesh, light settings) to 2.8 min (20 atoms, 192 k-points) on 16 vCPUs, summing to 11 min.", "r²SCAN+rVV10 relaxation, 3 runs (spin-polarised): from 22 s (10 atoms, 162 k-points, 6 steps) to 2.5 min (20 atoms, 72 k-points, 5 steps) on 16 vCPUs, summing to 3.2 min.", "r²SCAN+rVV10 single point with band energies, 4 runs (10 atoms, 7×7×7 k-mesh, spin-polarised): from 19 s (bands at 13 k-points) to 61 s (bands at 39 k-points) on 16 vCPUs, summing to 2.9 min.", "r²SCAN+rVV10 single point with density of states (10 atoms, 98 k-points, 784-point k-mesh for the density of states, spin-polarised): 35 s on 16 vCPUs (Intel Xeon).", "r²SCAN+rVV10+SOC single point with density of states (10 atoms, 98 k-points, 784-point k-mesh for the density of states): 80 s on 16 vCPUs (AMD EPYC).", "r²SCAN+rVV10+SOC single point with band energies (10 atoms, 98 k-points, bands at 13 k-points): 22 s on 16 vCPUs (AMD EPYC).", "Together these used 5.3 vCPU-hours."]}}